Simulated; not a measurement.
{"formula": "LaOBr", "space_group": "P4/nmm", "property": "effective masses", "method": {"name": "r²SCAN without spin–orbit coupling or phonons, as the bare bands' conductivity masses, averaged over each edge's carriers at 300 K", "program": "The DFT code and BoltzTraP2 26.3.1", "known_error": "In our tests against HSE06 with spin–orbit coupling, r²SCAN's mean masses were 8% off for the electrons of 12 semiconductors and 13% off for the holes of nine, which were mostly too light."}, "notes": ["A carrier's mass is the harmonic mean over directions.", "The distance to the next band is the least at one k-point, among the states within 0.1 eV of the edge.", "Spin–orbit coupling splits a degenerate valence top, and can make the holes' density-of-states mass lighter.", "The remaining notes are on the crystal's structure and ground state.", "The gap in r²SCAN is typically 20 to 30% too narrow, by our tests."], "values": {"electron_mass_mₑ": 0.88, "electron_masses_by_direction_mₑ": {"in the ab plane": 0.71, "along c": 1.7}, "electron_density_of_states_mass_mₑ": 0.92, "effective_density_of_conduction_states_at_300_K_per_cm3": 2.2e+19, "conduction_bottom_at": "Γ", "distance_to_the_next_conduction_band_eV": 0.48, "hole_mass_mₑ": 1.6, "hole_masses_by_direction_mₑ": {"in the ab plane": 1.8, "along c": 1.3}, "hole_density_of_states_mass_mₑ": 3.2, "effective_density_of_valence_states_at_300_K_per_cm3": 1.4e+20, "valence_top_at": "Γ", "distance_to_the_next_valence_band_eV": 0.0}, "structure": {"origin_choice": 2, "cell": {"a": 4.142, "c": 7.647}, "sites": [["La", "2c", 0.25, 0.25, 0.1572], ["O", "2a", 0.75, 0.25, 0], ["Br", "2c", 0.25, 0.25, 0.6427]], "relaxed_in": "r²SCAN", "starting_structure": "a measured one from the Crystallography Open Database"}, "ground_state": {"method": "r²SCAN", "program": "dft", "energy_above_hull_meV_per_atom": 0, "magnetic_order": "none"}, "notes_on_the_results": {"notes": ["Two bands meet at the valence top."]}, "run_times": {"this_property": ["r²SCAN single point with band energies, 4 runs (6 atoms, 64 k-points): from 9 s (bands at 50 k-points) to 15 s (bands at 179 k-points) on 4 vCPUs (AMD EPYC), summing to 47 s.", "r²SCAN single point with band energies, 2 runs (6 atoms, 64 k-points, bands at 320 k-points): 6 to 7 s each on 16 vCPUs (AMD EPYC).", "BoltzTraP2, band interpolation and Boltzmann transport (6 atoms, 6 bands, 551 irreducible k-points): 19 s on 4 vCPUs (AMD EPYC).", "Together these used 7.9 vCPU-minutes."]}}